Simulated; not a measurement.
{"formula": "Sr22Nb10O47", "space_group": "P1", "property": "band gap", "method": {"name": "HSE06, without phonons or spin–orbit coupling, but for the values that name the coupling", "program": "dft"}, "notes": ["Coordinates of k are in the reciprocal axes of the conventional cell."], "caution": "The crystal's structure or ground state is in some doubt; see the notes after the results.", "structure": {"cell": {"a": 5.987, "b": 5.864, "c": 39.873, "alpha": 87.09, "beta": 91.97, "gamma": 119.08}, "sites": [["Sr", "1a", 0, 0, 0], ["Sr", "1a", -0.0042, 0.0919, 0.8378], ["Sr", "1a", 0.0775, 0.8989, 0.216], ["Sr", "1a", 0.123, 0.8574, 0.38], ["Sr", "1a", 0.2095, 0.7279, 0.761], ["Sr", "1a", 0.2004, 0.7557, 0.596], ["Sr", "1a", 0.3214, 0.7175, 0.9359], ["Sr", "1a", 0.3253, 0.7295, 0.8508], ["Sr", "1a", 0.46, 0.592, 0.1406], ["Sr", "1a", 0.4363, 0.5699, 0.2327], ["Sr", "1a", 0.4396, 0.5707, 0.3169], ["Sr", "1a", 0.5836, 0.4497, 0.5212], ["Sr", "1a", 0.557, 0.4261, 0.6139], ["Sr", "1a", 0.5588, 0.4318, 0.7005], ["Sr", "1a", 0.6489, 0.393, 0.8995], ["Sr", "1a", 0.6516, 0.3357, 0.9889], ["Sr", "1a", 0.7745, 0.2742, 0.0827], ["Sr", "1a", 0.7666, 0.244, 0.2799], ["Sr", "1a", 0.7747, 0.1932, 0.3693], ["Sr", "1a", 0.8986, 0.1312, 0.463], ["Sr", "1a", 0.877, 1.052, 0.7473], ["Sr", "1a", 0.8842, 0.0981, 0.6596], ["Nb", "1a", 0.1145, 0.8986, 0.1159], ["Nb", "1a", 0.1043, 0.9045, 0.2987], ["Nb", "1a", 0.2376, 0.7556, 0.4961], ["Nb", "1a", 0.2183, 0.7608, 0.6789], ["Nb", "1a", 0.3365, 0.7134, 0.034], ["Nb", "1a", 0.4599, 0.571, 0.4144], ["Nb", "1a", 0.5994, 0.3324, 0.7984], ["Nb", "1a", 0.8204, 0.2624, 0.1781], ["Nb", "1a", 0.943, 0.1193, 0.5587], ["Nb", "1a", 0.9878, 0.0526, 0.9188], ["O", "1a", 0.0133, 0.8571, 0.706], ["O", "1a", 0.0748, 0.7083, 0.1575], ["O", "1a", 0.0159, 0.5801, 0.3267], ["O", "1a", 0.1599, 0.3193, 0.1862], ["O", "1a", 0.0595, 0.368, 0.8883], ["O", "1a", 0.1041, 0.4633, 0.4166], ["O", "1a", 0.2481, 1.0781, 0.4935], ["O", "1a", 0.1988, 0.5673, 0.5378], ["O", "1a", 0.2827, 0.1772, 0.5666], ["O", "1a", 0.1595, 0.2079, 0.2677], ["O", "1a", 0.1461, 0.4485, 0.7092], ["O", "1a", 0.3255, 0.8292, 0.0879], ["O", "1a", 0.2044, 0.9692, 0.8886], ["O", "1a", 0.2349, 0.1227, 0.7838], ["O", "1a", 0.2972, 0.2692, 0.9462], ["O", "1a", 0.2726, 1.0542, 0.6464], ["O", "1a", 0.4487, 0.6858, 0.4682], ["O", "1a", 0.3255, 0.8563, 0.9917], ["O", "1a", 0.3224, 0.8303, 0.2671], ["O", "1a", 0.3534, 0.4131, 0.0263], ["O", "1a", 0.4192, 0.124, 0.3257], ["O", "1a", 0.4494, 0.7159, 0.3722], ["O", "1a", 0.4412, 0.6856, 0.6482], ["O", "1a", 0.5996, 0.2198, 0.1412], ["O", "1a", 0.5015, 0.421, 0.8372], ["O", "1a", 0.7318, 0.3896, 0.2137], ["O", "1a", 0.4763, 0.2711, 0.4062], ["O", "1a", 0.53, 0.9843, 0.7068], ["O", "1a", 0.7247, 1.0764, 0.5216], ["O", "1a", 0.5978, 0.9957, 0.7984], ["O", "1a", 0.6831, 0.9056, 0.1898], ["O", "1a", 0.8542, 0.2494, 0.594], ["O", "1a", 0.6775, 1.0052, 0.0364], ["O", "1a", 0.6843, 0.8498, 0.888], ["O", "1a", 0.7982, 0.7021, 0.0992], ["O", "1a", 0.6909, 0.5582, 0.7596], ["O", "1a", 0.8048, 0.7631, 0.5709], ["O", "1a", 0.7789, 0.1355, 0.9476], ["O", "1a", 0.8012, 0.862, 0.4169], ["O", "1a", 0.7904, 0.6911, 0.2709], ["O", "1a", 0.9207, 0.5594, 0.4796], ["O", "1a", 0.9048, 0.991, 0.3288], ["O", "1a", 0.8881, 0.7266, 0.9467], ["O", "1a", 0.9048, 0.5332, 0.6526], ["O", "1a", 0.981, 0.6064, 0.0363], ["O", "1a", 1.1222, 0.2199, 0.1134], ["O", "1a", 0.9676, 0.4753, 0.8102]], "relaxed_in": "r²SCAN", "starting_structure": "a calculated one from the Materials Project"}, "values": {"band_gap_eV": 4.14, "gap_type": "indirect", "valence_top_at": "zone-boundary point k = (0.5, 0, −0.5)", "conduction_bottom_at": "zone-boundary point k = (0.5, −0.5, 0)", "least_direct_gap_eV": 4.22, "least_direct_gap_at": "zone-boundary point k = (0.5, −0.5, 0)", "band_gap_with_spin_orbit_eV": 4.14}, "ground_state": {"method": "r²SCAN", "program": "dft", "energy_above_hull_meV_per_atom": 57, "band_gap_eV": 3.12, "magnetic_order": "none"}, "notes_on_the_results": {"notes": ["Spin–orbit coupling doesn't change the gap in r²SCAN on this structure, and so is taken not to change HSE06's.", "The remaining notes are on the crystal's structure and ground state.", "The crystal's relaxation moved far from the starting structure."], "on_the_method": {"known_error": "In our tests on 35 oxides of early transition metals to which it gave over 4 eV, HSE06's gap was always wider than the measured one, mostly an edge of absorption, by 1.0 eV on average."}}, "run_times": {"this_property": ["HSE06 single point with band energies (79 atoms, 9 k-points, bands at 3 k-points): 97 s on 32 vCPUs (AMD EPYC).", "r²SCAN+SOC single point with band energies (79 atoms, 16 k-points, with a search for the band edges over many further k-points): 61 min on 16 vCPUs (Intel Xeon).", "Together these used 17 vCPU-hours.", "Of these, the runs added for a study of the band edges with spin–orbit coupling (methods run: r²SCAN+SOC) used 16 vCPU-hours.", "A calculation may also rest on runs that weren't added for it."]}}